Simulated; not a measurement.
{"material": "amorphous Al₇₆Si₁₄Sr₁₀ oxide", "family": "amorphous high-κ oxides", "design": {"base": "Al", "second": "Si", "second_percent": 14, "third": "Sr", "third_percent": 10, "fourth": null, "fourth_percent": 0, "nitrogen": 0}, "nominal_atomic_percent": {"Al": 30.16, "O": 60.32, "Si": 5.56, "Sr": 3.97}, "method": "One cell of this glass, which learned potentials quenched from the melt and DFT then relaxed. One cell's values scatter about the glass's. Springs kept the hot anions from pairing. So fast a quench leaves more disorder than a real glass has, and the composition may really crystallise or unmix. VASP then calculated the cells in r²SCAN+rVV10 at one k-point, without spin. A cell counts as relaxed if no force is over 0.15 eV/Å. A learned potential proposes how the ions follow a strain or a field, and directions in which it slides are pinned. That can leave one cell's modulus a fifth too high. The moduli are Voigt's averages, an upper bound. Neighbours are counted within 1.32 times the cation's usual distance to its three nearest anions, and their means are over the cations. The mean bond length averages each kind of bond's median. The formation energy is from the elements' crystals and molecules, whose runs had their own cutoff and k-meshes, with no correction. The electrons' responses are plain r²SCAN's. The spectrum is of independent electrons on a finer mesh, with the empty bands raised by HSE06's shift. Tauc's line is fitted where α is 30,000 to 200,000 per cm, and no gap is given where it ends well below the cells' lowest transitions. The index is at 633 nm, from ε∞ in a finite field, with that spectrum's dispersion.", "check_against_measurements": {"summary": "Against measurements on dense films and bulk glasses of oxides and oxynitrides, this method's mean error, and its root-mean-square error in a change, were: density 1% low and 5% (45 cases); Young's modulus 18% low and 21% (29 cases); index 1% high and 3% (34 cases); dielectric constant κ 3% low and 37% (76 cases); Tauc gap 13% low and 23% (31 cases, and 1 with no value). Over amorphous materials of all sorts, they were 1% high and 2% for 50 bond lengths, and 1% high and 13% for 53 coordination numbers. No formation energy or thermal conductivity was compared.", "properties": {"density": {"bar": "met", "least_change_taken_as_resolved": "12%"}, "Young's modulus": {"bar": "missed, with an error in a change of 21% (23% among films), against a bar of 11% and 64% for predicting no change", "least_change_taken_as_resolved": "26%"}, "refractive index": {"bar": "missed, with an error in a change of 4.1% among films, against a bar of 3.5% and 19% for predicting no change", "least_change_taken_as_resolved": "7%"}, "dielectric constant κ": {"bar": "missed, with an error in a change of 37% (45% among films), against a bar of 15% and 90% for predicting no change", "least_change_taken_as_resolved": "57%"}, "Tauc gap": {"bar": "missed, with an error in a change of 23%, against a bar of 9% and 39% for predicting no change", "least_change_taken_as_resolved": "26%"}, "mean bond length": {"bar": "missed, with an error in a change of 2.7% among films, against a bar of 2% and 22% for predicting no change", "least_change_taken_as_resolved": "4%"}, "mean coordination number": {"bar": "missed, with an error in a change of 13% (15% among films), against a bar of 10% and 69% for predicting no change", "least_change_taken_as_resolved": "17%"}}}, "atoms_in_the_cell": {"Al": 30, "O": 59, "Si": 5, "Sr": 4}, "density_g_per_cm3": 3.146, "youngs_modulus_gpa": 117.972, "mean_coordination": 4.821, "mean_bond_length_angstrom": 1.932, "formation_energy_ev_per_atom": -3.219, "bulk_modulus_gpa": 93.721, "shear_modulus_gpa": 45.718, "failures": [], "structure_from_the_learned_potential": {"cubic_cell_side_angstrom": 10.594, "positions_angstrom": {"Al": [[8.594, 1.318, 1.996], [4.283, 0.095, 3.484], [8.012, 9.744, 8.79], [0.011, 3.666, 2.301], [7.56, 4.07, 1.895], [7.723, 7.13, 3.202], [9.894, 6.495, 1.792], [10.546, 1.022, 3.658], [0.288, 9.167, 7.384], [7.911, 8.901, 0.749], [5.115, 8.567, 9.844], [6.781, 5.783, 7.249], [0.12, 3.846, 10.065], [5.863, 2.665, 4.117], [0.983, 3.276, 5.23], [5.706, 5.736, 10.187], [0.854, 1.206, 0.357], [8.538, 4.074, 4.423], [6.858, 1.994, 10.029], [2.003, 5.665, 3.599], [0.286, 8.175, 4.351], [5.255, 7.906, 4.256], [8.126, 4.86, 9.781], [4.922, 5.191, 3.443], [3.893, 4.857, 5.882], [9.433, 1.314, 8.418], [9.728, 4.072, 7.104], [5.052, 3.5, 8.265], [7.314, 2.978, 6.888], [7.321, 10.314, 3.607]], "O": [[5.89, 0.851, 3.904], [7.304, 2.966, 5.055], [5.376, 4.763, 7.029], [9.594, 7.528, 3.39], [8.977, 2.412, 7.174], [4.901, 9.007, 5.709], [0.816, 10.015, 4.149], [7.039, 8.652, 4.005], [0.967, 10.004, 0.169], [4.335, 8.99, 3.168], [8.93, 3.141, 2.824], [0.143, 8.08, 6.068], [3.985, 0.947, 1.976], [1.787, 7.373, 3.934], [3.198, 0.561, 4.833], [7.969, 0.839, 9.333], [4.686, 4.426, 9.709], [5.958, 6.618, 3.188], [6.627, 7.245, 6.393], [7.129, 3.439, 9.005], [10.022, 4.15, 5.298], [4.79, 7.104, 0.094], [9.191, 9.006, 10.094], [3.4, 5.422, 2.511], [7.668, 10.303, 1.811], [0.731, 1.456, 5.532], [2.204, 4.543, 4.942], [8.767, 0.729, 3.814], [7.602, 2.386, 0.979], [5.832, 2.153, 7.321], [1.708, 4.402, 9.5], [4.01, 9.716, 10.552], [5.174, 1.468, 10.16], [1.82, 10.015, 6.777], [4.618, 3.758, 4.676], [0.522, 5.329, 2.625], [3.362, 2.949, 7.832], [4.778, 8.431, 8.122], [6.772, 9.071, 10.007], [8.149, 5.354, 3.273], [9.597, 10.243, 7.841], [9.625, 4.591, 8.812], [0.789, 8.266, 8.789], [8.186, 7.353, 1.459], [6.958, 9.676, 7.379], [0.398, 7.488, 0.762], [9.494, 4.818, 0.678], [8.036, 4.721, 6.681], [5.971, 3.763, 2.699], [2.871, 5.404, 7.293], [0.923, 3.613, 7.119], [10.31, 0.956, 1.818], [0.87, 3.068, 0.924], [7.029, 6.107, 8.963], [6.965, 5.035, 0.58], [2.603, 1.399, 10.47], [0.794, 2.645, 3.52], [4.26, 6.357, 4.94], [10.52, 2.005, 9.576]], "Si": [[2.212, 4.11, 8.007], [0.229, 8.685, 10.256], [1.718, 0.192, 5.345], [5.904, 8.577, 6.91], [3.962, 0.685, 0.375]], "Sr": [[4.152, 0.547, 7.465], [2.726, 7.616, 6.504], [3.262, 3.641, 0.825], [2.927, 7.898, 1.554]]}}, "structure_relaxed_by_dft": {"cubic_cell_side_angstrom": 10.581, "positions_angstrom": {"Al": [[8.576, 1.314, 1.995], [4.278, 0.09, 3.477], [8.005, 9.734, 8.777], [0.001, 3.661, 2.297], [7.549, 4.064, 1.899], [7.717, 7.116, 3.198], [9.88, 6.484, 1.792], [10.531, 1.024, 3.649], [0.291, 9.148, 7.374], [7.897, 8.888, 0.749], [5.108, 8.557, 9.825], [6.777, 5.779, 7.237], [0.122, 3.842, 10.058], [5.843, 2.654, 4.116], [0.987, 3.277, 5.226], [5.697, 5.727, 10.183], [0.852, 1.207, 0.356], [8.523, 4.068, 4.43], [6.852, 1.988, 10.014], [1.996, 5.661, 3.592], [0.284, 8.166, 4.34], [5.254, 7.894, 4.235], [8.115, 4.849, 9.774], [4.914, 5.182, 3.443], [3.89, 4.85, 5.879], [9.427, 1.31, 8.4], [9.716, 4.07, 7.095], [5.051, 3.494, 8.261], [7.296, 2.968, 6.883], [7.314, 10.298, 3.614]], "O": [[5.884, 0.845, 3.896], [7.282, 2.965, 5.051], [5.375, 4.753, 7.02], [9.581, 7.512, 3.384], [8.963, 2.412, 7.167], [4.898, 8.998, 5.683], [0.806, 10.006, 4.151], [7.035, 8.634, 3.998], [0.978, 9.989, 0.187], [4.338, 8.976, 3.141], [8.913, 3.131, 2.828], [0.145, 8.065, 6.057], [3.966, 0.95, 1.974], [1.787, 7.372, 3.92], [3.197, 0.554, 4.821], [7.965, 0.842, 9.314], [4.676, 4.416, 9.704], [5.958, 6.6, 3.177], [6.621, 7.237, 6.379], [7.109, 3.43, 8.984], [10.013, 4.143, 5.292], [4.773, 7.095, 0.084], [9.181, 9.002, 10.086], [3.392, 5.42, 2.506], [7.654, 10.291, 1.812], [0.744, 1.465, 5.544], [2.202, 4.546, 4.94], [8.759, 0.719, 3.817], [7.592, 2.386, 0.975], [5.814, 2.137, 7.312], [1.706, 4.415, 9.5], [4.005, 9.705, 10.533], [5.169, 1.468, 10.144], [1.821, 9.998, 6.773], [4.6, 3.744, 4.676], [0.516, 5.321, 2.628], [3.359, 2.956, 7.82], [4.775, 8.439, 8.102], [6.763, 9.064, 9.992], [8.145, 5.343, 3.272], [9.597, 10.23, 7.832], [9.609, 4.584, 8.805], [0.795, 8.255, 8.781], [8.178, 7.337, 1.451], [6.966, 9.674, 7.358], [0.398, 7.469, 0.762], [9.484, 4.803, 0.685], [8.029, 4.714, 6.662], [5.959, 3.755, 2.702], [2.875, 5.411, 7.288], [0.922, 3.619, 7.116], [10.295, 0.96, 1.811], [0.873, 3.06, 0.927], [7.019, 6.096, 8.953], [6.955, 5.021, 0.581], [2.596, 1.4, 10.439], [0.791, 2.639, 3.519], [4.264, 6.346, 4.928], [10.508, 2.005, 9.561]], "Si": [[2.211, 4.12, 8.007], [0.231, 8.674, 10.248], [1.717, 0.195, 5.344], [5.904, 8.58, 6.888], [3.952, 0.686, 0.37]], "Sr": [[4.115, 0.55, 7.498], [2.739, 7.614, 6.484], [3.259, 3.632, 0.839], [2.911, 7.89, 1.54]]}}, "run_times": ["melt and quench on the learned potential PET-MAD-S 1.6 (with VASP's single points, to correct its pressure), 6 runs (98 to 101 atoms): 5,222 to 5,938 s each on 4 vCPUs (AMD EPYC).", "r²SCAN+rVV10 relaxation in VASP, 6 runs (98 to 101 atoms): 198 to 329 s each on 16 vCPUs (AMD EPYC, Intel Xeon).", "r²SCAN response to a field in VASP, 4 runs (98 to 101 atoms): 835 to 1,377 s each on 16 vCPUs (AMD EPYC).", "r²SCAN+rVV10 force constants in VASP, 4 runs (98 to 101 atoms): 482 to 678 s each on 16 vCPUs (AMD EPYC).", "r²SCAN+rVV10 elastic constants in VASP, 6 runs (98 to 101 atoms): 632 to 1,698 s each on 16 vCPUs (AMD EPYC, Intel Xeon).", "HSE06 levels in VASP, 4 runs (98 to 101 atoms): 130 to 222 s each on 16 vCPUs (AMD EPYC).", "r²SCAN optical spectrum in VASP, 4 runs (98 to 101 atoms): 396 to 1,027 s each on 16 vCPUs (AMD EPYC)."]}